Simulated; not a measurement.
{"formula": "ScAl3", "space_group": "Pm-3m", "property": "shifts of the vibrations at Γ with pressure", "method": {"name": "harmonic modes at Γ, from force constants by perturbation theory in r²SCAN, in cells with 2% less and more volume, with the shape and atoms relaxed", "program": "The DFT code, with our own scripts for the modes and their slopes", "known_error": "In our only test on a metal, Sb, the slope was nearly twice the measured one, while in 14 insulators without moments, half of 62 measured slopes, all under 10 cm⁻¹ per GPa, were met within 0.4."}, "notes": ["A Grüneisen parameter is −d ln ν/d ln V, and a slope is that times the frequency over the bulk modulus, both at zero pressure and 0 K.", "In our tests, two codes' Grüneisen parameters differed by up to 0.15 for lines above 170 cm⁻¹, and mostly by up to 0.4 for those from 90 to 150, and none under 90 was compared.", "The k-points can move a metal's low modes far: in our tests a denser mesh raised one by half in one metal, and made a large imaginary one real in another."], "caution": "Some of these results are doubtful; see the notes after them.", "structure": {"cell": {"a": 4.086}, "sites": [["Sc", "1a", 0, 0, 0], ["Al", "3c", 0, 0.5, 0.5]], "relaxed_in": "r²SCAN", "starting_structure": "a calculated one from the Materials Project"}, "values": {"highest_mode_slope_cm-1_per_GPa": 5.7, "highest_mode_gruneisen_parameter": 1.55, "least_gruneisen_parameter_of_modes_from_50_cm-1": 1.5, "modes": [{"frequency_cm-1": 246, "symmetry": "T1u", "allowed_in": "infrared", "gruneisen_parameter": 1.72, "slope_cm-1_per_GPa": 4.5, "kinetic_energy_and_motion": "Al 78%, Sc 22%"}, {"frequency_cm-1": 268, "symmetry": "T2u", "allowed_in": "neither Raman nor infrared", "gruneisen_parameter": 1.5, "slope_cm-1_per_GPa": 4.3, "kinetic_energy_and_motion": "Al 100%"}, {"frequency_cm-1": 346, "symmetry": "T1u", "allowed_in": "infrared", "gruneisen_parameter": 1.55, "slope_cm-1_per_GPa": 5.7, "kinetic_energy_and_motion": "Al 58%, Sc 42%"}], "bulk_modulus_GPa": 94}, "measured": ["Measured: bulk modulus 91.5 GPa (L12 ordered cubic, 298 K).", "Measured: bulk modulus 99 GPa (L1_2, 298 K)."], "ground_state": {"method": "r²SCAN", "program": "dft", "energy_above_hull_meV_per_atom": 0, "magnetic_order": "none"}, "notes_on_the_results": {"notes": ["If it's really a metal, free electrons largely hide the infrared lines.", "A separate calculation of its harmonic spectrum, by frozen waves, found no imaginary mode at its own wavevectors.", "The remaining notes are on the crystal's structure and ground state.", "Learned potentials relaxed some other structures of this formula and put them higher, and DFT didn't calculate them, so one may still be lower."]}, "run_times": {"this_property": ["r²SCAN relaxation in a fixed cell, 3 runs (4 atoms, 3,456 k-points, 1 step): 7 to 8 s each on 4 vCPUs (AMD EPYC), summing to 22 s.", "r²SCAN DFPT Γ-point phonons with their ground state, 3 runs (4 atoms, 3,456 k-points): 42 to 54 s each on 16 vCPUs (AMD EPYC), summing to 2.5 min.", "Together these used 41 vCPU-minutes."]}}